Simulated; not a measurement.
{"formula": "LaCuSbO", "space_group": "P4/nmm", "property": "Mössbauer parameters", "of": {"nucleus": "121Sb"}, "method": {"name": "r²SCAN", "program": "dft", "known_error": "In our tests its isomer shifts missed 16 measured ones by 0.5 mm/s on average, and its quadrupole couplings missed 83 measured ones of various elements, three of them Sb's, by 10% in the median."}, "notes": ["The parameters are for atoms at rest. Velocities are for the γ ray of 37.13 keV. The coupling is eQVzz, for the ground level's tabulated quadrupole moment Q of −543 mb (Stone, IAEA, INDC(NDS)-0833, 2021).", "The isomer shift is against InSb, from the density at the nucleus by a straight line that is fitted to the measured shifts of 16 sites. In our tests that line put InSb itself at +0.47 mm/s, and not at zero. How well it ranks similar crystals hasn't been tested.", "Spin–orbit coupling is left out, which can move the gradients at and beside Sb. In our tests it moved some heavy elements' by next to nothing, and Bi's in Bi₂Se₃ by over half."], "structure": {"origin_choice": 2, "cell": {"a": 4.084, "c": 9.853}, "sites": [["La", "2c", 0.25, 0.25, 0.3765], ["Cu", "2a", 0.75, 0.25, 0], ["Sb", "2c", 0.25, 0.25, 0.835], ["O", "2b", 0.75, 0.25, 0.5]], "relaxed_in": "r²SCAN", "starting_structure": "a calculated one, made by putting other elements into a structure from the Materials Project or the Crystallography Open Database and relaxing it with the learned potential PET-OMat"}, "values": {"sites": {"Sb": {"isomer_shift_mm_per_s": 0.85, "quadrupole_coupling_mm_per_s": 9.01, "Vzz_1e21_V_per_m2": -20.6, "asymmetry": 0, "Vzz_axis": "along c"}}}, "ground_state": {"method": "r²SCAN", "program": "dft", "energy_above_hull_meV_per_atom": 17, "magnetic_order": "none"}, "notes_on_the_results": {"notes": ["By Löwdin's projections, Sb's valence shell holds 1.66 s and 4.00 p electrons, of which the p orbital along the axis of Vzz holds 1.45 electrons, and the two across it 1.27 each on average. These counts move charge from anions to cations, so they compare only between sites with like neighbours, and to about 0.03 electron. In our tests an imbalance of under 0.2 electron followed the gradient poorly. In a few test crystals an s electron was worth about −19 mm/s of shift, and a p electron +1."]}, "run_times": {"this_property": ["r²SCAN single point with electric field gradients (8 atoms, 2,352 k-points): 17 s on 16 vCPUs (AMD EPYC).", "r²SCAN single point with electric field gradients (8 atoms, 1,152 k-points): 38 s on 4 vCPUs (AMD EPYC).", "r²SCAN single point (8 atoms, 576 k-points): 23 s on 4 vCPUs (AMD EPYC).", "Together these used 8.6 vCPU-minutes."]}}